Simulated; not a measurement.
{"material": "amorphous Sn₃₄In₃₁Al₂₇Ga₈ oxide", "family": "amorphous oxide semiconductors", "design": {"base": "Sn", "second": "Ga", "second_percent": 8, "third": "In", "third_percent": 31, "fourth": "Al", "fourth_percent": 27}, "nominal_atomic_percent": {"Al": 10.11, "Ga": 3.0, "In": 11.61, "O": 62.55, "Sn": 12.73}, "method": "One cell of this glass, which learned potentials quenched from the melt and DFT then relaxed. One cell's values scatter about the glass's. Springs kept the hot anions from pairing. So fast a quench leaves more disorder than a real glass has, and the composition may really crystallise or unmix. VASP then calculated the cells in r²SCAN+rVV10 at one k-point, without spin. A cell counts as relaxed if no force is over 0.15 eV/Å. A learned potential proposes how the ions follow a strain or a field, and directions in which it slides are pinned. That can leave one cell's modulus a fifth too high. The moduli are Voigt's averages, an upper bound. Neighbours are counted within 1.32 times the cation's usual distance to its three nearest anions, and their means are over the cations. The mean bond length averages each kind of bond's median. The formation energy is from the elements' crystals and molecules, whose runs had their own cutoff and k-meshes, with no correction. The electrons' responses are plain r²SCAN's. The spectrum is of independent electrons on a finer mesh, with the empty bands raised by HSE06's shift. Tauc's line is fitted where α is 30,000 to 200,000 per cm, and no gap is given where it ends well below the cells' lowest transitions. The index is at 633 nm, from ε∞ in a finite field, with that spectrum's dispersion.", "check_against_measurements": {"summary": "Against measurements on dense films and bulk glasses of oxides and oxynitrides, this method's mean error, and its root-mean-square error in a change, were: density 1% low and 5% (45 cases); Young's modulus 18% low and 21% (29 cases); index 1% high and 3% (34 cases); dielectric constant κ 3% low and 37% (76 cases); Tauc gap 13% low and 23% (31 cases, and 1 with no value). Over amorphous materials of all sorts, they were 1% high and 2% for 50 bond lengths, and 1% high and 13% for 53 coordination numbers. No formation energy or thermal conductivity was compared.", "properties": {"density": {"bar": "met", "least_change_taken_as_resolved": "12%"}, "Young's modulus": {"bar": "missed, with an error in a change of 21% (23% among films), against a bar of 11% and 64% for predicting no change", "least_change_taken_as_resolved": "26%"}, "refractive index": {"bar": "missed, with an error in a change of 4.1% among films, against a bar of 3.5% and 19% for predicting no change", "least_change_taken_as_resolved": "7%"}, "dielectric constant κ": {"bar": "missed, with an error in a change of 37% (45% among films), against a bar of 15% and 90% for predicting no change", "least_change_taken_as_resolved": "57%"}, "mean bond length": {"bar": "missed, with an error in a change of 2.7% among films, against a bar of 2% and 22% for predicting no change", "least_change_taken_as_resolved": "4%"}, "mean coordination number": {"bar": "missed, with an error in a change of 13% (15% among films), against a bar of 10% and 69% for predicting no change", "least_change_taken_as_resolved": "17%"}}}, "atoms_in_the_cell": {"Al": 10, "Ga": 3, "In": 11, "O": 62, "Sn": 13}, "density_g_per_cm3": 5.82, "youngs_modulus_gpa": 122.045, "mean_coordination": 5.297, "mean_bond_length_angstrom": 2.02, "formation_energy_ev_per_atom": -2.138, "bulk_modulus_gpa": 103.154, "shear_modulus_gpa": 46.839, "failures": [], "structure_from_the_learned_potential": {"cubic_cell_side_angstrom": 10.682, "positions_angstrom": {"Al": [[2.651, 5.081, 6.882], [3.134, 1.793, 0.963], [8.294, 6.15, 8.606], [6.703, 6.754, 0.54], [6.532, 6.647, 6.577], [2.012, 9.924, 9.797], [2.972, 9.672, 2.153], [3.131, 3.717, 4.32], [1.061, 1.909, 2.914], [0.069, 3.842, 8.031]], "Ga": [[5.81, 3.463, 10.62], [8.408, 2.647, 9.342], [8.604, 10.235, 0.596]], "In": [[8.225, 6.53, 3.523], [3.426, 8.541, 6.568], [10.006, 7.136, 6.211], [3.472, 5.145, 1.198], [10.629, 9.302, 3.669], [1.057, 1.16, 5.899], [8.758, 1.782, 3.067], [6.639, 0.652, 8.04], [0.359, 1.557, 10.596], [3.307, 2.634, 8.756], [0.07, 4.618, 1.462]], "O": [[4.708, 0.928, 0.939], [8.227, 6.547, 10.334], [10.314, 3.132, 2.844], [3.784, 7.431, 4.784], [3.886, 3.305, 0.152], [5.678, 7.834, 10.223], [2.676, 10.26, 5.51], [4.656, 3.693, 5.317], [9.561, 5.144, 7.772], [0.971, 8.516, 10.526], [2.175, 6.691, 7.27], [10.487, 10.322, 6.432], [10.444, 2.926, 6.53], [10.209, 3.098, 9.519], [0.278, 5.97, 10.341], [1.769, 4.076, 8.081], [9.424, 1.095, 1.124], [9.648, 6.295, 2.031], [1.74, 5.342, 2.44], [4.685, 9.443, 2.775], [8.914, 9.038, 9.916], [9.521, 9.059, 1.805], [5.051, 7.314, 7.318], [7.597, 3.515, 10.658], [7.79, 2.925, 4.579], [4.185, 4.694, 7.766], [2.297, 0.658, 2.167], [4.842, 1.508, 3.895], [2.36, 5.067, 5.141], [10.477, 7.88, 8.091], [5.545, 5.368, 0.25], [0.8, 7.686, 4.898], [2.017, 2.375, 4.331], [6.754, 2.324, 2.25], [5.487, 2.654, 8.918], [5.387, 9.823, 5.808], [6.878, 7.55, 2.097], [2.499, 1.114, 10.057], [6.794, 10.197, 0.93], [7.495, 0.02, 3.711], [7.823, 3.025, 7.583], [6.872, 4.985, 5.978], [2.933, 1.83, 6.888], [3.095, 6.207, 9.989], [3.244, 9.426, 0.404], [2.619, 8.9, 8.5], [8.056, 7.246, 7.221], [6.384, 5.41, 3.286], [6.606, 5.504, 8.418], [4.999, 10.423, 8.747], [5.832, 1.727, 6.494], [1.736, 8.618, 2.758], [9.42, 5.535, 4.953], [6.58, 7.546, 4.953], [4.053, 3.826, 2.803], [7.905, 9.961, 7.105], [8.351, 0.805, 9.241], [3.774, 6.888, 2.254], [0.478, 0.056, 9.203], [8.949, 8.395, 4.639], [10.646, 0.715, 3.799], [1.512, 2.767, 1.237]], "Sn": [[8.764, 3.96, 5.978], [1.514, 7.182, 9.097], [5.873, 0.465, 2.539], [5.934, 3.501, 3.719], [5.274, 7.417, 3.379], [7.325, 9.465, 5.291], [4.243, 0.818, 5.658], [9.682, 9.831, 8.182], [5.121, 9.772, 10.545], [2.161, 6.817, 3.739], [5.854, 3.668, 7.129], [4.837, 6.328, 9.048], [9.915, 7.596, 0.458]]}}, "structure_relaxed_by_dft": {"cubic_cell_side_angstrom": 10.686, "positions_angstrom": {"Al": [[2.655, 5.081, 6.886], [3.135, 1.791, 0.963], [8.296, 6.151, 8.607], [6.703, 6.759, 0.54], [6.532, 6.655, 6.575], [2.011, 9.921, 9.807], [2.974, 9.671, 2.155], [3.136, 3.719, 4.323], [1.067, 1.907, 2.917], [0.072, 3.846, 8.034]], "Ga": [[5.82, 3.462, 10.639], [8.415, 2.651, 9.345], [8.605, 10.236, 0.602]], "In": [[8.231, 6.538, 3.523], [3.416, 8.543, 6.565], [10.019, 7.151, 6.217], [3.46, 5.146, 1.189], [10.64, 9.305, 3.671], [1.059, 1.16, 5.897], [8.761, 1.782, 3.07], [6.644, 0.662, 8.04], [0.358, 1.558, 10.613], [3.312, 2.623, 8.763], [0.066, 4.622, 1.465]], "O": [[4.711, 0.932, 0.936], [8.225, 6.553, 10.334], [10.32, 3.129, 2.839], [3.789, 7.43, 4.786], [3.883, 3.303, 0.153], [5.676, 7.843, 10.225], [2.673, 10.257, 5.494], [4.66, 3.692, 5.316], [9.562, 5.145, 7.776], [0.978, 8.51, 10.547], [2.159, 6.687, 7.273], [10.505, 10.331, 6.458], [10.448, 2.927, 6.531], [10.224, 3.093, 9.519], [0.277, 5.961, 10.343], [1.775, 4.067, 8.079], [9.422, 1.099, 1.133], [9.646, 6.296, 2.029], [1.731, 5.353, 2.437], [4.688, 9.444, 2.773], [8.915, 9.034, 9.927], [9.53, 9.06, 1.814], [5.045, 7.321, 7.317], [7.616, 3.531, 10.667], [7.796, 2.933, 4.573], [4.189, 4.698, 7.771], [2.3, 0.653, 2.171], [4.85, 1.503, 3.898], [2.366, 5.067, 5.143], [10.475, 7.884, 8.108], [5.547, 5.375, 0.246], [0.811, 7.689, 4.906], [2.026, 2.374, 4.333], [6.748, 2.333, 2.238], [5.496, 2.657, 8.928], [5.395, 9.83, 5.806], [6.879, 7.562, 2.095], [2.499, 1.105, 10.063], [6.793, 10.195, 0.935], [7.498, 0.026, 3.712], [7.826, 3.028, 7.581], [6.873, 4.99, 5.976], [2.936, 1.812, 6.901], [3.095, 6.209, 9.986], [3.248, 9.433, 0.406], [2.626, 8.898, 8.507], [8.061, 7.253, 7.221], [6.386, 5.415, 3.28], [6.606, 5.513, 8.407], [4.997, 10.432, 8.744], [5.827, 1.733, 6.499], [1.739, 8.617, 2.758], [9.423, 5.547, 4.961], [6.581, 7.553, 4.955], [4.053, 3.835, 2.801], [7.914, 9.985, 7.101], [8.358, 0.799, 9.253], [3.784, 6.884, 2.248], [0.469, 0.043, 9.233], [8.959, 8.405, 4.646], [10.651, 0.718, 3.805], [1.524, 2.765, 1.248]], "Sn": [[8.769, 3.964, 5.975], [1.51, 7.183, 9.105], [5.876, 0.468, 2.535], [5.938, 3.51, 3.714], [5.275, 7.427, 3.376], [7.333, 9.471, 5.291], [4.242, 0.813, 5.658], [9.678, 9.837, 8.195], [5.122, 9.781, 10.544], [2.164, 6.819, 3.74], [5.855, 3.673, 7.13], [4.841, 6.336, 9.05], [9.917, 7.596, 0.457]]}}, "run_times": ["melt and quench on the learned potential PET-MAD-S 1.6 (with VASP's single points, to correct its pressure), 6 runs (96 to 104 atoms): 2,922 to 5,237 s each on 16 vCPUs (AMD EPYC, Intel Xeon).", "r²SCAN+rVV10 relaxation in VASP, 6 runs (96 to 104 atoms): 705 to 5,136 s each on 16 vCPUs (AMD EPYC, Intel Xeon).", "r²SCAN response to a field in VASP, 4 runs (96 to 104 atoms): 1,447 to 3,329 s each on 16 vCPUs (AMD EPYC, Intel Xeon).", "r²SCAN+rVV10 force constants in VASP, 4 runs (96 to 104 atoms): 1,062 to 2,066 s each on 16 vCPUs (AMD EPYC).", "r²SCAN+rVV10 elastic constants in VASP, with no result: 3,407 s on 16 vCPUs (AMD EPYC).", "HSE06 levels in VASP, 4 runs (96 to 104 atoms): 192 to 314 s each on 16 vCPUs (AMD EPYC, Intel Xeon).", "r²SCAN optical spectrum in VASP, 4 runs (96 to 104 atoms): 1,039 to 2,304 s each on 16 vCPUs (AMD EPYC, Intel Xeon).", "r²SCAN+rVV10 elastic constants in VASP, 5 runs (96 to 104 atoms): 1,899 to 10,442 s each on 16 vCPUs (AMD EPYC, Intel Xeon)."]}